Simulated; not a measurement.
{"formula": "Sb2S3", "space_group": "C2/m", "property": "a calculation that gave no result", "of": {"calculation": "a search for hops corrected by DFT", "settings": {"ion": "S", "by": "interstitial", "charge": 0, "directions": 3}}, "method": {"name": "a search for hops corrected by DFT, for the crystal as relaxed in r²SCAN+rVV10", "program": "UPET 0.3.1, and the DFT code"}, "notes": ["The remaining notes are on the crystal's structure and ground state.", "The gap in r²SCAN+rVV10 is typically 20 to 30% too narrow, by our tests."], "caution": "The crystal's structure or ground state is in some doubt; see the notes after the results.", "structure": {"cell": {"a": 14.374, "b": 3.793, "c": 9.482, "beta": 97.82}, "sites": [["Sb", "4i", 0.0068, 0, 0.2928], ["Sb", "4i", 0.2461, 0, 0.6832], ["S", "4i", 0.1509, 0, 0.1715], ["S", "4i", 0.3533, 0, 0.5034], ["S", "4i", 0.4301, 0, 0.1468]], "relaxed_in": "r²SCAN+rVV10", "starting_structure": "a guess, made by putting other elements into another crystal's structure, and relaxing or resizing it with learned potentials"}, "ground_state": {"method": "r²SCAN+rVV10", "program": "dft", "energy_above_hull_meV_per_atom": 41, "magnetic_order": "none"}, "notes_on_the_results": {"notes": ["No barrier is given for interstitial S in a neutral cell in all three directions, since DFT moves the atoms at the two ends of one hop by over a third of its length in all, so one end may have slid into the other. The search ran in the learned potential PET-MAD, in a supercell of 50 atoms that repeats every 9.5 Å, with the crystal's lattice held. The supercell is neutral, but its interstitial may pass charge to the crystal's bands, and a real one may be charged. As the potential relaxes it in this supercell, without DFT, the interstitial can rest in several forms. Form A is at (0.81, 0.50, 0.10), with 2 Sb at 2.94 Å, 1 S at 2.03 Å and 1 more S at 2.81 Å. Form B, which is 0.22 eV higher, is a pair of S atoms 2.03 Å apart that share one S3 site. Form C, which is 0.22 eV higher, is a pair of S atoms 2.03 Å apart that share one S3 site. Form D, which is 0.45 eV higher, is a pair of S atoms 2.03 Å apart that share one S1 site. Form E, which is 0.49 eV higher, is a pair of S atoms 2.07 Å apart that share one S1 site. Form G, which is 0.70 eV higher, is a pair of S atoms 1.99 Å apart that share one S2 site. Form H, which is 0.90 eV higher, is at (0.50, 0.16, 0.07), with 1 Sb at 2.76 Å and 2 S at 2.01 to 2.19 Å. Form F is 0.67 eV higher. In r²SCAN+rVV10, form A is the lowest, and form B is 0.29 eV higher, form C is 0.31 eV higher, form H is 0.31 eV higher, form D is 0.51 eV higher and form E is 0.54 eV higher. Energies are counted from the interstitial's lowest form, and the potential's values, in the same supercell, are in brackets. Those values, all of the potential's other figures below and the lengths of the hops come from structures that the potential relaxed and DFT didn't. The interstitial's hops calculated in r²SCAN+rVV10 are one from form G to form G, in which 3 atoms move together, by 1.85, 0.78 and 0.78 Å, with its saddle at 1.46 eV (1.32); one from form H to form G, in which 3 atoms move together, by 3.40, 1.48 and 0.78 Å, at 2.01 eV (2.01). The potential's own energies, on structures that it relaxed and DFT didn't, give 2.01 eV in this supercell. Taken as they stand, DFT's give a path in all three directions at 2.01 eV. That figure fails a check, so it may be far off, and doesn't count as a value. The path also needs 7 other kinds of hop, with lower saddles, which only the potential calculated. As the potential relaxes it, form F has equivalent places 0.6 Å apart, which the search counts as one. No saddle was sought for the step between them, so if the path needs that step, the barrier may be higher. For such a defect a potential can be much farther from DFT than for a simple ion in a salt. In the supercell the potential has 0.64 eV for the saddle that limits its own easiest path, and on the same structures, with no atom moved, a second potential, PET-OMat, has 0.65 eV.", "The remaining notes are on the crystal's structure and ground state.", "Started from a learned potential's guess instead, DFT relaxes the crystal into another form, with space group C2/m and 24.91 Å³ per atom, which is 13 meV per atom lower.", "The crystal lies 41 meV per atom above another structure of this formula, one from the Materials Project in space group Pnma."]}, "run_times": {"this_calculation": ["The learned potential PET-MAD, relaxations and nudged elastic bands for an interstitial's hops, then single points of the smaller cell in PET-OMat (51 atoms, at least 25 paths, minima and saddles relaxed again with 301 atoms): 4.0 h on 16 vCPUs (AMD EPYC).", "The learned potential PET-MAD, finite-difference Hessian to precondition DFT's steps, 8 runs (51 atoms): 33 to 39 s each on 4 vCPUs (AMD EPYC), summing to 4.9 min.", "r²SCAN+rVV10 single point, 21 runs (51 atoms, 1 k-point, spin-polarised): 11 to 22 s each on 16 vCPUs, summing to 5.0 min.", "Together these used 65 vCPU-hours."]}}